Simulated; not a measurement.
{"formula": "MgMoO4", "space_group": "C2/m", "property": "relaxed structure and ground state", "method": {"name": "vdW-DF-cx", "program": "VASP 6.6.1", "in_general": "The crystal is relaxed with density functional theory in VASP, a plane-wave PAW code, using vdW-DF-cx, a nonlocal van der Waals functional, with spin. DFT starts from a learned potential's guess (PET-MAD or PET-OMat) where that lies near the starting structure, and from the starting structure too where the guess goes far. A few collinear magnetic orders are tried wherever a moment survives, and the relaxation keeps the starting symmetry unless such an order lowers it. All this is at 0 K, for perfectly ordered crystals, without zero-point energy, spin–orbit coupling or a Hubbard U. VASP gives the energies, forces and stresses, and our own optimiser moves the atoms and the cell, with the stress corrected for the finite cutoff."}, "structure": {"cell": {"a": 10.325, "b": 9.317, "c": 7.072, "beta": 107.06}, "sites": [["Mg", "4g", 0, 0.1795, 0], ["Mg", "4i", 0.2015, 0, 0.3579], ["Mo", "4h", 0, 0.2489, 0.5], ["Mo", "4i", 0.2691, 0, 0.9043], ["O", "4i", 0.1404, 0, 0.0388], ["O", "4i", 0.1987, 0, 0.645], ["O", "8j", 0.0418, 0.1524, 0.3037], ["O", "8j", 0.1349, 0.3442, 0.0289], ["O", "8j", 0.1416, 0.3549, 0.6088]], "relaxed_in": "vdW-DF-cx", "starting_structure": "a measured one from the Crystallography Open Database", "before_relaxation": {"space_group": "C2/m", "cell": {"a": 10.157, "b": 9.246, "c": 7.03, "beta": 105.9}, "sites": [["Mg", "4g", 0, 0.1766, 0], ["Mg", "4i", 0.1986, 0, 0.3593], ["Mo", "4h", 0, 0.2534, 0.5], ["Mo", "4i", 0.2712, 0, 0.9047], ["O", "4i", 0.1393, 0, 0.0383], ["O", "4i", 0.2003, 0, 0.6318], ["O", "8j", 0.0387, 0.1513, 0.3036], ["O", "8j", 0.1309, 0.3482, 0.0225], ["O", "8j", 0.1342, 0.3573, 0.6113]]}}, "values": {"volume_Å3_per_atom": 13.55, "density_g_per_cm3": 3.76, "formation_energy_eV_per_atom": -2.372, "band_gap_eV": 3.7, "least_direct_gap_eV": 3.72, "magnetic_order": "none"}, "measured": ["Measured at 293 K: a = 10.157 Å, b = 9.246 Å, c = 7.030 Å and β = 105.90° (Gemmi et al., Journal of Applied Crystallography, 2015; COD 2300504). The relaxed volume is 2.4% larger. In the measured cell, the relaxed fractional coordinates put every atom within 0.10 Å of its measured place."], "notes_on_the_results": {"notes": ["Relaxed MgMoO₄: space group C2/m, 24 atoms in the primitive cell, 13.55 Å³ per atom, 3.76 g/cm³", "Neighbours: Mg1 and Mg2 have 6 O at 2.04 to 2.18 Å [MgO₆ octahedron, angles 80 to 99°]. Mo1 and Mo2 have 4 O at 1.74 to 1.85 Å [MoO₄ tetrahedron, angles 105 to 120°]. O1 has 1 Mo at 1.85 Å and 3 Mg (1 at 2.16 and 2 at 2.18 Å). O2, O4 and O5 have 1 Mo at 1.74 to 1.76 Å and 1 Mg at 2.04 to 2.07 Å. O3 has 1 Mo at 1.81 Å and 2 Mg at 2.08 and 2.12 Å. The shortest Mg–Mg distance is 3.23 Å and Mg–Mo 3.46 Å.", "Formation energy: −2.372 eV per atom, from hcp Mg (space group P6_3/mmc), bcc Mo (space group Im-3m) and O₂ molecules.", "Magnetism: no moments survive from a start with parallel spins.", "Band gap (vdW-DF-cx): 3.70 eV, indirect, from the zone-boundary point k = (1, 0, 0) to Γ. The least direct gap is 3.72 eV, at Γ. Here k is in the reciprocal axes of the conventional cell."]}, "run_times": {"this_calculation": ["VASP, vdW-DF-cx single point, 2 runs (24 atoms): 1.9 min (18 k-points, spin-polarised, light settings) and 2.9 min (75 k-points) on 32 vCPUs (AMD EPYC).", "The learned potential PET-OMat, finite-difference Hessian to precondition DFT's relaxation (24 atoms): 15 s on 4 vCPUs (AMD EPYC).", "VASP, vdW-DF-cx relaxation (24 atoms, 18 k-points, 5 steps): 3.6 min on 32 vCPUs (AMD EPYC).", "VASP, vdW-DF-cx single point with band energies (24 atoms, 36 k-points, bands at 131 k-points): 6.2 min on 32 vCPUs (AMD EPYC).", "Together these used 7.8 vCPU-hours."]}}